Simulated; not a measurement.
{"formula": "Li4BaN2", "space_group": "I4_1/amd", "property": "effective masses", "method": {"name": "r²SCAN without spin–orbit coupling or phonons, as the bare bands' conductivity masses, averaged over each edge's carriers at 300 K", "program": "The DFT code and BoltzTraP2 26.3.1", "known_error": "We have no test on bands as narrow as its holes', whose masses depend strongly on the functional, and whose real carriers often hop as small polarons, while in our tests the electrons' masses of 12 semiconductors were 8% off HSE06's."}, "notes": ["A carrier's mass is the harmonic mean over directions.", "The distance to the next band is the least at one k-point, among the states within 0.1 eV of the edge.", "Coordinates of k are in the reciprocal axes of the conventional cell."], "values": {"electron_mass_mₑ": 0.35, "electron_masses_by_direction_mₑ": {"in the ab plane": 0.36, "along c": 0.32}, "electron_density_of_states_mass_mₑ": 0.34, "effective_density_of_conduction_states_at_300_K_per_cm3": 4.9e+18, "conduction_bottom_at": "Γ", "distance_to_the_next_conduction_band_eV": 0.93, "hole_mass_mₑ": 3.6, "hole_masses_by_direction_mₑ": {"in the ab plane": 5.1, "along c": 2.3}, "hole_density_of_states_mass_mₑ": 7.3, "effective_density_of_valence_states_at_300_K_per_cm3": 4.9e+20, "valence_top_at": "near k = (0.39, 0.39, 0)", "distance_to_the_next_valence_band_eV": 0.0}, "structure": {"origin_choice": 2, "cell": {"a": 3.836, "c": 28.163}, "sites": [["Li", "8e", 0, 0.25, 0.2988], ["Li", "8e", 0, 0.25, 0.7709], ["Ba", "4a", 0, 0.75, 0.125], ["N", "8e", 0, 0.25, 0.0536]], "relaxed_in": "r²SCAN", "starting_structure": "a calculated one, made by putting other elements into a structure from the Materials Project or the Crystallography Open Database and relaxing it with the learned potential PET-OMat"}, "ground_state": {"method": "r²SCAN", "program": "dft", "energy_above_hull_meV_per_atom": 0, "magnetic_order": "none"}, "notes_on_the_results": {"notes": ["The remaining notes are on the crystal's structure and ground state.", "At its size, the gap in r²SCAN is typically 20 to 40% too narrow, by our tests, and can be under half the real one."]}, "run_times": {"this_property": ["r²SCAN single point with band energies, 3 runs (14 atoms, 49 k-points): from 4 s (bands at 1 k-point) to 12 s (bands at 35 k-points) on 4 vCPUs (AMD EPYC), summing to 22 s.", "r²SCAN single point with band energies, 4 runs (14 atoms, 49 k-points): from 6 s to 11 s (both of those: bands at 320 k-points) on 16 vCPUs, summing to 35 s.", "BoltzTraP2, band interpolation and Boltzmann transport (14 atoms, 6 bands, 466 irreducible k-points): 12 s on 4 vCPUs (AMD EPYC).", "Together these used 12 vCPU-minutes."]}}